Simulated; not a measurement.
{"formula": "CeMnSi2", "space_group": "Cmcm", "property": "magnetocrystalline anisotropy and orbital moments", "method": {"name": "r²SCAN with spin–orbit coupling, by second variation with a local stand-in for r²SCAN's exchange–correlation kernel in the spins' response", "program": "dft", "known_error": "Our tests hardly cover such a crystal, and so don't give its error."}, "notes": ["These values belong to the calculated collinear order, which may well not be the real one, and another order would have others.", "None of the figures below is given as a value, since its Ce has a 4f moment, which semilocal functionals spread into a band, so that in our tests on CeRh₃B₂ and CePd₂Al₃, of three such metals, PBE's easy direction was wrong.", "The finest k-mesh has 2,592 points, with 91 empty bands and a smearing of 0.1 eV.", "The remaining notes are on the crystal's structure and ground state.", "r²SCAN leaves the 4f electron of trivalent Ce at the Fermi level, which can make an insulator a metal. A partly filled 4f shell has several states in r²SCAN, and a calculation can end in one that is up to 0.1 eV per atom above the lowest.", "r²SCAN can give a metal moments that are too large, or that the real one lacks, and can choose the wrong order."], "structure": {"cell": {"a": 4.15, "b": 17.548, "c": 4.099}, "sites": [["Ce", "4c", 0, 0.0989, 0.25], ["Mn", "4c", 0, 0.7503, 0.25], ["Si", "4c", 0, 0.329, 0.25], ["Si", "4c", 0, 0.4668, 0.25]], "relaxed_in": "r²SCAN", "starting_structure": "a measured one from the Crystallography Open Database"}, "values": {"anisotropy_constant_MJ_per_m3": null}, "ground_state": {"method": "r²SCAN", "program": "dft", "energy_above_hull_meV_per_atom": 0, "magnetic_order": "antiferromagnetic"}, "notes_on_the_results": {"notes": ["Spin–orbit coupling is added to the collinear state by second variation. In r²SCAN the spin moments within atomic spheres are Ce ±0.83, Mn ±3.40 μB. The magnetic atoms are taken to be those of Ce and Mn.", "The easiest direction comes out as c. Spins along b cost 0.0068 meV per magnetic atom more, and along a, the hardest, 0.0132. The barrier between the first two is K = 0.029 MJ/m³, to within about 0.123 from the k-points and their smearing.", "Orbital moments within atomic spheres, in second variation, with the spins along c and then along b, and positive where parallel to the atom's spin: Ce −0.195 and −0.198; Mn 0.008 and 0.001 μB.", "In the calculated order, Mn spins are opposed in all of the Mn–Mn pairs at 2.92 Å and in none at 4.10 Å. In the calculated order, Ce spins are opposed in all of the Ce–Ce pairs at 4.03 Å and in none at 4.10 Å. The real crystal's pattern can be another."]}, "run_times": {"this_property": ["r²SCAN single point with force-theorem magnetic anisotropy, 2 runs (8 atoms, 324 k-points, spin-polarised): 73 s and 2.8 min (2,592-point k-mesh for the non-self-consistent bands) on 16 vCPUs (AMD EPYC).", "pymatgen, Ewald sums of magnetic dipoles: 1 s on 4 vCPUs (AMD EPYC).", "Together these used 65 vCPU-minutes."]}}